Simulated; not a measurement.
{"formula": "CsCuAlF6", "space_group": "Imma", "property": "relaxed structure and formation energy", "method": {"name": "r²SCAN+U (U = 3 eV on Cu)", "program": "dft", "known_error": "On oxides, oxysalts and halides of mono- and divalent Cu in our tests, each left out of the fit of its elements' energies, it missed measured formation enthalpies by 0.02 eV per atom on average. Its competing phases and elements may have used any of our builds. Put on one zero, their energies agreed within 0.13 meV per atom in nine of ten, but about one magnetic run in fifty ended in another state."}, "notes": ["A learned potential took the relaxation's first steps, and DFT finished it. No distortion of lower symmetry was looked for, except any that an order of spins or orbitals brings, so the crystal may be unstable against one.", "The hull is built from a list of measured and predicted phases of these elements, in the same method. Most of those were relaxed by a learned potential and then loosely by DFT, which in a few left the potential's cell as it was.", "The energies of the metals with a U, and of O₂, F₂ and Cl₂, each have a shift that is fitted to measured formation enthalpies.", "A label such as F1 counts that element's sites, in the structure's order.", "The formation energy is relative to bcc Cs, Cu's fitted energy, fcc Al and F₂'s fitted energy.", "In our tests on five chlorides and bromides, the gap in r²SCAN with a U was up to 1.5 eV too narrow. We have tested no fluoride, whose gap may be several eV too narrow.", "r²SCAN+U can choose the wrong magnetic order, or give one to a crystal that really has none."], "caution": "Some of these results are doubtful; see the notes after them.", "values": {"formation_energy_eV_per_atom": -3.104, "energy_above_hull_meV_per_atom": 0, "band_gap_eV": 3.04, "gap_is_direct": false, "least_direct_gap_eV": 3.06, "density_g_per_cm3": 4.35, "volume_Å3_per_atom": 14.32, "magnetic_order": "antiferromagnetic", "kind_of_order_is_decided_in_this_method": true, "net_moment_μB_per_formula_unit": 0.0, "dimensions_of_bonding": 3, "is_polar": false, "nearest_neighbours_Å": {"Al–F": 1.79, "Cu–F": 1.91, "Cs–F": 3.05}, "neighbours": {"Cs": "18 F at 3.05 to 3.74 Å", "Cu": "6 F (2 at 1.91 and 4 at 2.08 Å) [CuF₆ octahedron, angles 86 to 94°]", "Al": "6 F (4 at 1.79 and 2 at 1.84 Å) [AlF₆ octahedron]", "F1": "2 Cu at 1.91 Å (135° apart) and 1 Cs at 3.17 Å", "F2": "2 Al at 1.84 Å (152° apart) and 1 Cs at 3.34 Å", "F3": "1 Al at 1.79 Å, 1 Cu at 2.08 Å (Al–F–Cu 136°) and 2 Cs at 3.05 and 3.52 Å"}, "shortest_distances_of_other_pairs_Å": {"Cu–Cu": 3.52, "Al–Al": 3.57, "Cu–Al": 3.59}, "lowest_mixture_of_other_formulas": [{"formula": "CsAlF4", "space_group": "P-62m", "share_of_atoms": 0.667, "formation_energy_eV_per_atom": -3.667, "structure_is_from": "the Materials Project"}, {"formula": "CuF2", "space_group": "P2_1/c", "share_of_atoms": 0.333, "formation_energy_eV_per_atom": -1.878, "structure_is_from": "the Materials Project"}], "energy_above_that_mixture_meV_per_atom": -33}, "structure": {"cell": {"a": 7.035, "b": 7.146, "c": 10.253}, "sites": [["Cs", "4e", 0, 0.25, 0.6308], ["Cu", "4c", 0.25, 0.25, 0.25], ["Al", "4a", 0, 0, 0], ["F", "4e", 0, 0.25, 0.3217], ["F", "4e", 0, 0.25, 0.9569], ["F", "16j", 0.1808, 0.0378, 0.1201]], "relaxed_in": "r²SCAN+U (U = 3 eV on Cu)", "before_relaxation": {"source": "a calculated one from the Materials Project", "space_group": "Imma", "cell": {"a": 7.192, "b": 7.197, "c": 10.392}, "sites": [["Cs", "4e", 0, 0.25, 0.6244], ["Cu", "4c", 0.25, 0.25, 0.25], ["Al", "4a", 0, 0, 0], ["F", "4e", 0, 0.25, 0.3233], ["F", "4e", 0, 0.25, 0.952], ["F", "16j", 0.1801, 0.0416, 0.1182]]}}, "notes_on_the_results": {"notes": ["Through its 6 F, Cu shares corners with 2 Cu (Cu–F–Cu 135°) and 4 Al. Through its 6 F, Al shares corners with 4 Cu and 2 Al (Al–F–Al 152°). That count leaves out Cs.", "Another structure of this formula, one from the Materials Project in space group Pnma, lies 1 meV per atom below the crystal, which counts as a tie, and has nearly the same volume.", "Occupations of the d shells' natural orbitals, out of 1 for each spin, with U = 3 eV on Cu: Cu, majority 1.00 × 2, 0.99 × 3 and minority 1.00 × 4, 0.18.", "The electrons with a U may settle in several states, and this is the lowest that a search found in this cell.", "The band gap is indirect, from the zone-boundary point k = (0, 0, 1) to the zone-boundary point k = (0.5, 0, 0.5). The least direct gap lies at a point near k = (0.6, 0, 0). Here k is in the reciprocal axes of the conventional cell."]}, "run_times": {"relaxation_and_ground_state": ["The learned potential PET-MAD, first guess at the structure, which DFT may not use (18 atoms): 14 s on 4 vCPUs (Intel Xeon).", "r²SCAN+U single point, 10 runs: from 9 s (18 atoms, 3×3×3 k-mesh, light settings) to 49 s (36 atoms, 16 k-points, spin-polarised, light settings) on 4 vCPUs (Intel Xeon), summing to 4.3 min.", "r²SCAN+U single point, 6 runs (spin-polarised): from 13 s (36 atoms, 16 k-points, light settings) to 22 s (18 atoms, 144 k-points) on 16 vCPUs (Intel Xeon), summing to 1.7 min.", "r²SCAN+U search for the lowest filling of the orbitals, 2 runs (18 atoms, 2×2×2 k-mesh, spin-polarised, light settings): 17 to 42 s each on 4 vCPUs (Intel Xeon).", "r²SCAN+U relaxation (18 atoms, 48 k-points, spin-polarised, 6 steps): 21 s on 16 vCPUs (Intel Xeon).", "r²SCAN+U single point with band energies, 3 runs (18 atoms, 144 k-points, spin-polarised): from 20 s (bands at 20 k-points) to 34 s (bands at 90 k-points) on 16 vCPUs (Intel Xeon), summing to 78 s.", "Together these used 76 vCPU-minutes."]}}